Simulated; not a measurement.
{"series": "Ions by the loss of CF3 from Si(CF3)Clₙ, in the gas", "what_changes": "the number of Cl ligands, n", "about": "These values are gathered from the members' own records, and the series may have further members that aren't given here. A pair of members is compared in the methods that have both. The methods disagree on it if two put it in opposite orders, each by more than any stated margin, and it's otherwise too close to tell if one is within that margin. Signs are counted likewise. A percentage is null where the mean size is within the margin. Agreement between methods doesn't show that they're right.", "quantities": [{"quantity": "the threshold at 0 K of dissociative attachment, with the electron on what is lost, in eV", "methods_and_checks": ["A threshold is the least energy that an electron has to bring for the parts at rest, with no barrier or resonance calculated, and a negative one means that the step gives out energy. Single points in PySCF, in a triple-zeta basis with diffuse functions (quadruple zeta for CCSD(T)), on ωB97X-D3(BJ) structures, with a shared spin–orbit shift and, unless the value is vertical, zero-point energy. A member may never have been made. Each ion has the lowest form that any start reached. Other isomers weren't searched for, and may lie lower. Thresholds of attachment aren't checked against measurements."], "members": [{"member": "e⁻ + Si(CF3) → Si + CF3⁻", "ωB97M-V": 1.1, "PBE0-D3(BJ)": 1.22, "r²SCAN-D4": 1.15, "B2GP-PLYP-D3(BJ)": 1.1, "CCSD(T)": 1.06}, {"member": "e⁻ + Si(CF3)Cl → SiCl + CF3⁻", "ωB97M-V": 1.21, "PBE0-D3(BJ)": 1.24, "r²SCAN-D4": 1.17, "B2GP-PLYP-D3(BJ)": 1.18, "CCSD(T)": 1.18}, {"member": "e⁻ + Si(CF3)Cl2 → SiCl2 + CF3⁻", "ωB97M-V": -0.22, "PBE0-D3(BJ)": 0.24, "r²SCAN-D4": 0.31, "B2GP-PLYP-D3(BJ)": 0.03, "CCSD(T)": -0.07}, {"member": "e⁻ + Si(CF3)Cl3 → SiCl3 + CF3⁻", "ωB97M-V": 1.88, "PBE0-D3(BJ)": 1.87, "r²SCAN-D4": 1.78, "B2GP-PLYP-D3(BJ)": 1.87, "CCSD(T)": 1.91}], "agreement": {"margin": 0.05, "all methods": {"on_each_member's_sign": {"agree": 3, "disagree": 1}, "on_each_pair's_order": {"agree": 5, "disagree": 0, "too_close_to_tell": 1}}, "PBE0-D3(BJ) against ωB97M-V": {"on_each_member's_sign": {"agree": 3, "disagree": 1}, "on_each_pair's_order": {"agree": 5, "disagree": 0, "too_close_to_tell": 1}, "mean_difference": 0.15, "mean_absolute_difference_as_percent_of_the_mean_size": 14.1, "mean_absolute_difference_in_changes_between_members_as_percent_of_their_mean_size": 23.4}, "r²SCAN-D4 against ωB97M-V": {"on_each_member's_sign": {"agree": 3, "disagree": 1}, "on_each_pair's_order": {"agree": 5, "disagree": 0, "too_close_to_tell": 1}, "mean_difference": 0.11, "mean_absolute_difference_as_percent_of_the_mean_size": 16.3, "mean_absolute_difference_in_changes_between_members_as_percent_of_their_mean_size": 30.9}, "B2GP-PLYP-D3(BJ) against ωB97M-V": {"on_each_member's_sign": {"agree": 3, "disagree": 0, "too_close_to_tell": 1}, "on_each_pair's_order": {"agree": 6, "disagree": 0}, "mean_difference": 0.0525, "mean_absolute_difference_as_percent_of_the_mean_size": 6.6, "mean_absolute_difference_in_changes_between_members_as_percent_of_their_mean_size": 13.3}, "CCSD(T) against ωB97M-V": {"on_each_member's_sign": {"agree": 4, "disagree": 0}, "on_each_pair's_order": {"agree": 6, "disagree": 0}, "mean_difference": 0.0275, "mean_absolute_difference_as_percent_of_the_mean_size": 5.7, "mean_absolute_difference_in_changes_between_members_as_percent_of_their_mean_size": 9.8}}}, {"quantity": "the threshold at 0 K of dissociative ionisation, in eV", "methods_and_checks": ["A threshold is the least energy that an electron has to bring for the parts at rest, with no barrier or resonance calculated, and a negative one means that the step gives out energy. Single points in PySCF, in a triple-zeta basis with diffuse functions (quadruple zeta for CCSD(T)), on ωB97X-D3(BJ) structures, with a shared spin–orbit shift and, unless the value is vertical, zero-point energy. A member may never have been made. Each ion has the lowest form that any start reached. Other isomers weren't searched for, and may lie lower. The check that follows covers only the members that are marked as within it. On 16 measured thresholds of dissociative ionisation (of halomethanes, three hydrides and three carbonyls), ωB97M-V is off by a mean of 0.25 eV (2.1%), which passes the limit of 3% that was set beforehand, as do its trends."], "members": [{"member": "e⁻ + Si(CF3) → Si⁺ + CF3 + 2 e⁻", "ωB97M-V": 10.83, "PBE0-D3(BJ)": 10.91, "r²SCAN-D4": 10.95, "B2GP-PLYP-D3(BJ)": 10.75, "CCSD(T)": 10.94}, {"member": "e⁻ + Si(CF3)Cl → SiCl⁺ + CF3 + 2 e⁻", "ωB97M-V": 10.17, "PBE0-D3(BJ)": 10.18, "r²SCAN-D4": 10.16, "B2GP-PLYP-D3(BJ)": 10.11, "CCSD(T)": 10.24}, {"member": "e⁻ + Si(CF3)Cl2 → SiCl2⁺ + CF3 + 2 e⁻", "ωB97M-V": 11.24, "PBE0-D3(BJ)": 11.2, "r²SCAN-D4": 11.14, "B2GP-PLYP-D3(BJ)": 11.19, "CCSD(T)": 11.32}, {"member": "e⁻ + Si(CF3)Cl3 → SiCl3⁺ + CF3 + 2 e⁻", "ωB97M-V": 11.47, "PBE0-D3(BJ)": 11.32, "r²SCAN-D4": 11.26, "B2GP-PLYP-D3(BJ)": 11.35, "CCSD(T)": 11.5}], "agreement": {"margin": 0.05, "all methods": {"on_each_member's_sign": {"agree": 4, "disagree": 0}, "on_each_pair's_order": {"agree": 6, "disagree": 0}}, "PBE0-D3(BJ) against ωB97M-V": {"on_each_member's_sign": {"agree": 4, "disagree": 0}, "on_each_pair's_order": {"agree": 6, "disagree": 0}, "mean_difference": -0.025, "mean_absolute_difference_as_percent_of_the_mean_size": 0.6, "mean_absolute_difference_in_changes_between_members_as_percent_of_their_mean_size": 17.2}, "r²SCAN-D4 against ωB97M-V": {"on_each_member's_sign": {"agree": 4, "disagree": 0}, "on_each_pair's_order": {"agree": 6, "disagree": 0}, "mean_difference": -0.05, "mean_absolute_difference_as_percent_of_the_mean_size": 1.0, "mean_absolute_difference_in_changes_between_members_as_percent_of_their_mean_size": 25.1}, "B2GP-PLYP-D3(BJ) against ωB97M-V": {"on_each_member's_sign": {"agree": 4, "disagree": 0}, "on_each_pair's_order": {"agree": 6, "disagree": 0}, "mean_difference": -0.0775, "mean_absolute_difference_as_percent_of_the_mean_size": 0.7, "mean_absolute_difference_in_changes_between_members_as_percent_of_their_mean_size": 5.3}, "CCSD(T) against ωB97M-V": {"on_each_member's_sign": {"agree": 4, "disagree": 0}, "on_each_pair's_order": {"agree": 6, "disagree": 0}, "mean_difference": 0.0725, "mean_absolute_difference_as_percent_of_the_mean_size": 0.7, "mean_absolute_difference_in_changes_between_members_as_percent_of_their_mean_size": 5.8}}}, {"quantity": "the threshold at 0 K of dissociative attachment, with the electron on what remains, in eV", "methods_and_checks": ["A threshold is the least energy that an electron has to bring for the parts at rest, with no barrier or resonance calculated, and a negative one means that the step gives out energy. Single points in PySCF, in a triple-zeta basis with diffuse functions (quadruple zeta for CCSD(T)), on ωB97X-D3(BJ) structures, with a shared spin–orbit shift and, unless the value is vertical, zero-point energy. A member may never have been made. Each ion has the lowest form that any start reached. Other isomers weren't searched for, and may lie lower. Thresholds of attachment aren't checked against measurements."], "members": [{"member": "e⁻ + Si(CF3) → Si⁻ + CF3", "ωB97M-V": 1.65, "PBE0-D3(BJ)": 1.28, "r²SCAN-D4": 1.13, "B2GP-PLYP-D3(BJ)": 1.5, "CCSD(T)": 1.42}, {"member": "e⁻ + Si(CF3)Cl → SiCl⁻ + CF3", "ωB97M-V": 1.93, "PBE0-D3(BJ)": 1.44, "r²SCAN-D4": 1.31, "B2GP-PLYP-D3(BJ)": 1.67, "CCSD(T)": 1.72}, {"member": "e⁻ + Si(CF3)Cl2 → SiCl2⁻ + CF3", "ωB97M-V": 0.54, "PBE0-D3(BJ)": 0.44, "r²SCAN-D4": 0.47, "B2GP-PLYP-D3(BJ)": 0.52, "CCSD(T)": 0.53}, {"member": "e⁻ + Si(CF3)Cl3 → SiCl3⁻ + CF3", "ωB97M-V": 0.69, "PBE0-D3(BJ)": 0.58, "r²SCAN-D4": 0.6, "B2GP-PLYP-D3(BJ)": 0.67, "CCSD(T)": 0.76}], "agreement": {"margin": 0.05, "all methods": {"on_each_member's_sign": {"agree": 4, "disagree": 0}, "on_each_pair's_order": {"agree": 6, "disagree": 0}}, "PBE0-D3(BJ) against ωB97M-V": {"on_each_member's_sign": {"agree": 4, "disagree": 0}, "on_each_pair's_order": {"agree": 6, "disagree": 0}, "mean_difference": -0.267, "mean_absolute_difference_as_percent_of_the_mean_size": 22.2, "mean_absolute_difference_in_changes_between_members_as_percent_of_their_mean_size": 27.9}, "r²SCAN-D4 against ωB97M-V": {"on_each_member's_sign": {"agree": 4, "disagree": 0}, "on_each_pair's_order": {"agree": 6, "disagree": 0}, "mean_difference": -0.325, "mean_absolute_difference_as_percent_of_the_mean_size": 27.0, "mean_absolute_difference_in_changes_between_members_as_percent_of_their_mean_size": 40.5}, "B2GP-PLYP-D3(BJ) against ωB97M-V": {"on_each_member's_sign": {"agree": 4, "disagree": 0}, "on_each_pair's_order": {"agree": 6, "disagree": 0}, "mean_difference": -0.112, "mean_absolute_difference_as_percent_of_the_mean_size": 9.4, "mean_absolute_difference_in_changes_between_members_as_percent_of_their_mean_size": 16.6}, "CCSD(T) against ωB97M-V": {"on_each_member's_sign": {"agree": 4, "disagree": 0}, "on_each_pair's_order": {"agree": 6, "disagree": 0}, "mean_difference": -0.095, "mean_absolute_difference_as_percent_of_the_mean_size": 10.8, "mean_absolute_difference_in_changes_between_members_as_percent_of_their_mean_size": 21.4}}}]}